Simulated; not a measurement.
{"formula": "CdBeS2", "space_group": "Pmc2_1", "property": "lattice thermal conductivity", "of": {"temperature_K": 300}, "method": {"name": "the phonons' Boltzmann equation with three-phonon, four-phonon and isotope scattering, and wave-like tunnelling between branches, on forces from r²SCAN", "program": "The DFT code, phono3py 4.13 and FourPhonon 1.3, with our own scripts for the force constants", "known_error": "In our test of r²SCAN near 300 K on 44 crystals that are bonded in three dimensions, it lay typically 13% above single crystals' measured values and 50% above polycrystals', and one in ten was off by a factor of 2."}, "notes": ["Cd and Be are ordered here on sites with like surroundings, over which a real sample may mix them at random. The conductivity is the ordered model's. Scattering by disorder is left out, so the disordered alloy's may be several times lower, above all where it mixes unlike masses.", "The conductivity is a mean over directions, for the perfect lattice as it is at 0 K, whether or not that survives to this temperature.", "The force constants were fitted to the forces in 178 randomly displaced supercells, with Born charges found by perturbation theory with r²SCAN.", "The strongest bonds set the cubic forces' share, which says little of a loosely held atom.", "The carriers' medians are weighted by the heat that each mode carries, and that of the free path needn't be the product of the other two. These medians follow whichever modes still carry the heat, so more scattering can raise them.", "Branches are counted from the lowest at each wavevector.", "The phonons' mesh has 1,377 wavevectors, and a listed mode's share of the heat is that of all its equivalent wavevectors together. The modes nearest Γ also stand for the longer waves that the mesh misses, so their shares, and those of the lowest frequencies, depend on the mesh.", "Tunnelling between branches is in the conductivity, and is left out of the shares of the heat and of the medians.", "The grains' walls are taken to scatter every phonon. The values by axis within one grain include tunnelling.", "An element's sites are numbered in the order in which the structure lists them.", "Wavevectors q are in the reciprocal axes of the conventional cell.", "The remaining notes are on the crystal's structure and ground state.", "The gap in r²SCAN is typically 20 to 30% too narrow, by our tests."], "structure": {"cell": {"a": 3.695, "b": 6.698, "c": 6.224}, "sites": [["Cd", "2a", 0, 0.1755, 0], ["Be", "2b", 0.5, 0.3453, 0.4942], ["S", "2a", 0, 0.193, 0.4058], ["S", "2b", 0.5, 0.3787, 0.8335]], "relaxed_in": "r²SCAN", "starting_structure": "a calculated one from the Alexandria database"}, "values": {"conductivity_W_per_m_K": 11, "conductivity_by_axis_W_per_m_K": {"a": 13, "b": 9.4, "c": 10}, "isotopically_pure_conductivity_W_per_m_K": 11, "conductivity_in_100_nm_grains_W_per_m_K": 4.8, "conductivity_by_axis_within_one_100_nm_grain_W_per_m_K": {"a": 7.7, "b": 3.3, "c": 3.3}, "frequency_below_which_heat_is_carried_in_100_nm_grains_cm-1": {"50%": 68, "90%": 240}, "percent_of_heat_by_the_lowest_three_branches_in_100_nm_grains": 52, "lattice_thermal_diffusivity_mm2_per_s": 6.0, "isochoric_heat_capacity_MJ_per_m3_K": 1.82, "heat_carriers": {"median_free_path_nm": 170, "median_speed_km_per_s": 2.6, "median_lifetime_ps": 72, "percent_of_heat_capacity_that_carries_half_the_heat": 0.53}, "frequency_below_which_heat_is_carried_cm-1": {"50%": 42, "90%": 163}, "percent_of_heat_by_frequency_cm-1": {"0 to 25": 16, "25 to 50": 47, "50 to 75": 16, "75 to 100": 6, "100 to 125": 1, "125 to 150": 3, "150 to 175": 3, "175 to 200": 2, "200 to 225": 2, "225 to 250": 1, "over 250": 4}, "percent_of_heat_by_branch": {"1": 25, "2": 25, "3": 25, "4": 4, "5": 4, "6": 2, "7 to 24": 15}, "modes_that_carry_the_most_heat": [{"branch": 3, "at": "q = (0, 1/9, 0)", "equivalent_wavevectors": 2, "frequency_cm-1": 31, "speed_km_per_s": 5.5, "lifetime_ps": 190, "percent_of_heat": 3.6}, {"branch": 3, "at": "q = (1/17, 0, 1/9)", "equivalent_wavevectors": 4, "frequency_cm-1": 40, "speed_km_per_s": 4.7, "lifetime_ps": 130, "percent_of_heat": 3.4}, {"branch": 3, "at": "q = (0, 1/9, 1/9)", "equivalent_wavevectors": 4, "frequency_cm-1": 45, "speed_km_per_s": 5.2, "lifetime_ps": 110, "percent_of_heat": 3.3}, {"branch": 3, "at": "q = (1/17, 1/9, 1/9)", "equivalent_wavevectors": 8, "frequency_cm-1": 50, "speed_km_per_s": 4.4, "lifetime_ps": 73, "percent_of_heat": 2.8}, {"branch": 1, "at": "q = (0, 0, 1/9)", "equivalent_wavevectors": 2, "frequency_cm-1": 15, "speed_km_per_s": 2.4, "lifetime_ps": 590, "percent_of_heat": 2.5}, {"branch": 3, "at": "q = (1/17, 1/9, 0)", "equivalent_wavevectors": 4, "frequency_cm-1": 39, "speed_km_per_s": 4.7, "lifetime_ps": 100, "percent_of_heat": 2.5}, {"branch": 3, "at": "q = (1/17, 0, 0)", "equivalent_wavevectors": 2, "frequency_cm-1": 27, "speed_km_per_s": 4.8, "lifetime_ps": 170, "percent_of_heat": 2.4}, {"branch": 3, "at": "q = (0, 0, 1/9)", "equivalent_wavevectors": 2, "frequency_cm-1": 36, "speed_km_per_s": 5.7, "lifetime_ps": 99, "percent_of_heat": 2.3}], "heat_capacity_weighted_anharmonic_linewidth_percent_of_frequency": 1.2, "cubic_forces_at_classical_thermal_displacements_percent_of_harmonic": 19, "four_phonon_percent_of_heat_carrying_phonons_scattering": 10, "tunnelling_percent_of_conductivity": 1}, "ground_state": {"method": "r²SCAN", "program": "dft", "energy_above_hull_meV_per_atom": 63, "magnetic_order": "none"}, "notes_on_the_results": {"notes": ["The conductivity would be 12% higher without four-phonon scattering, and 1% lower in the relaxation-time approximation.", "Our own correction for the longest sound waves, which phono3py's mesh samples poorly, gives 15% of the conductivity.", "By the fitted force constants, the lowest optical mode at Γ is 53 cm⁻¹, moving the atoms mostly along a, with 87% of its kinetic energy on Cd and 13% on S (13% on S2); and the lowest mode of the waves that double the cell, at q = (0, 1/2, 0), is 39 cm⁻¹, moving the atoms mostly along a, with 69% of its kinetic energy on Cd and 27% on S (15% on S2 and 12% on S1). Under 40 cm⁻¹ the fit can be off by tens of cm⁻¹, and can hide a weak instability. A mode can be low because its atoms are heavy, so these shares needn't show which atom is held most loosely.", "A separate calculation of its harmonic spectrum, by frozen waves, found no imaginary mode at its own wavevectors."]}, "run_times": {"this_property": ["Drawing of randomly displaced supercells: 2 s on 4 vCPUs (AMD EPYC).", "r²SCAN single point, 100 runs: from 12 s (24 atoms, 15 k-points) to 25 s (40 atoms, 2×2×2 k-mesh) on 4 vCPUs (AMD EPYC), summing to 30 min.", "r²SCAN single point, 82 runs: from 5 s (40 atoms, 9 k-points) to 18 s (40 atoms, 3×3×3 k-mesh) on 16 vCPUs, summing to 13 min.", "r²SCAN DFPT permittivity and Born charges with their ground state (8 atoms, 90 k-points, further k-points of its own for the field's response): 9 s on 16 vCPUs (AMD EPYC).", "phono3py and FourPhonon, phonon Boltzmann transport with three-phonon scattering and randomly sampled four-phonon processes, after a fit of force constants to given forces (8 atoms, 1,377 three-phonon q-points): 4.5 min on 16 vCPUs (AMD EPYC).", "Together these used 6.6 vCPU-hours."]}}